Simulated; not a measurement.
{"formula": "Ca5(AsO4)3F", "space_group": "P-1", "property": "effective masses", "method": {"name": "r²SCAN without spin–orbit coupling or phonons, as the bare bands' conductivity masses, averaged over each edge's carriers at 300 K", "program": "The DFT code and BoltzTraP2 26.3.1", "known_error": "We have no test on bands as narrow as its holes', whose masses depend strongly on the functional, and whose real carriers often hop as small polarons, while in our tests the electrons' masses of 12 semiconductors were 8% off HSE06's."}, "notes": ["A carrier's mass is the harmonic mean over directions.", "The distance to the next band is the least at one k-point, among the states within 0.1 eV of the edge.", "A density-of-states mass gives the effective density of states at 300 K, and can lie under the conductivity mass where a band isn't parabolic.", "Coordinates of k are in the reciprocal axes of the conventional cell.", "The remaining notes are on the crystal's structure and ground state.", "The gap in r²SCAN is typically 20 to 30% too narrow, by our tests."], "values": {"electron_mass_mₑ": 0.51, "electron_masses_by_direction_mₑ": {"at 8° from the normal to the ab plane": 0.48, "at 5° from b": 0.5, "at 5° from the normal to the bc plane": 0.55}, "electron_density_of_states_mass_mₑ": 0.5, "effective_density_of_conduction_states_at_300_K_per_cm3": 8.9e+18, "conduction_bottom_at": "Γ", "distance_to_the_next_conduction_band_eV": 1.43, "hole_mass_mₑ": 22, "hole_masses_by_direction_mₑ": {"at 20° from [110]": 15, "at 7° from [1−1−1]": 22, "at 16° from [1−11]": 41}, "hole_density_of_states_mass_mₑ": 13, "effective_density_of_valence_states_at_300_K_per_cm3": 1.2e+21, "valence_top_at": "zone-boundary point k = (0.5, 0.5, 0.5)", "distance_to_the_next_valence_band_eV": 0.0}, "structure": {"cell": {"a": 6.98, "b": 9.558, "c": 9.653, "alpha": 60.55, "beta": 88.09, "gamma": 89}, "sites": [["Ca", "2i", 0.0022, 0.311, 0.3455], ["Ca", "2i", 0.2328, 0.749, 0.2477], ["Ca", "2i", 0.2442, 0.0077, 0.7556], ["Ca", "2i", 0.2665, 0.228, 1.006], ["Ca", "2i", 0.4958, 0.3563, 0.3006], ["As", "2i", 0.2258, 0.6283, 0.9735], ["As", "2i", 0.2631, 0.3891, 0.6303], ["As", "2i", 0.2632, 0.9737, 0.3959], ["O", "2i", 0.0509, 0.7679, 0.8981], ["O", "2i", 0.0515, 0.903, 0.3746], ["O", "2i", 0.0981, 0.2774, 0.7727], ["O", "2i", 0.2188, 0.5186, 0.879], ["O", "2i", 0.2161, 0.5191, 0.1737], ["O", "2i", 0.2116, 0.5877, 0.5324], ["O", "2i", 0.2575, 0.1745, 0.3125], ["O", "2i", 0.2789, 0.3125, 0.5065], ["O", "2i", 0.2956, 0.8757, 0.595], ["O", "2i", 0.4271, 0.9248, 0.2954], ["O", "2i", 0.4364, 0.7278, 0.9141], ["O", "2i", 0.4625, 0.3695, 0.7343], ["F", "2i", 0.2556, 0.9821, 0.0063]], "relaxed_in": "r²SCAN", "starting_structure": "a measured one from the Crystallography Open Database"}, "ground_state": {"method": "r²SCAN", "program": "dft", "energy_above_hull_meV_per_atom": 0, "magnetic_order": "none"}, "run_times": {"this_property": ["r²SCAN single point with band energies, 5 runs (42 atoms, 24 k-points): from 34 s (bands at 61 k-points) to 74 s (bands at 320 k-points) on 16 vCPUs (AMD EPYC), summing to 5.0 min.", "BoltzTraP2, band interpolation and Boltzmann transport (42 atoms, 15 bands, 495 irreducible k-points): 7 s on 4 vCPUs (AMD EPYC).", "Together these used 80 vCPU-minutes."]}}